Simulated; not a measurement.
{"formula": "NaLiSn2Se4", "space_group": "Fmm2", "property": "band gap", "method": {"name": "HSE06, without phonons or spin–orbit coupling, but for the values that name the coupling", "program": "dft", "known_error": "In our tests HSE06 closed several narrow gaps, of up to 0.3 eV, and an optical one of 0.75 eV. A zero can also be false where the real crystal has a lower symmetry."}, "notes": ["The calculation keeps the crystal's symmetry, so it could miss a gap that needs orbitals or charges to order, or atoms to pair."], "structure": {"cell": {"a": 8.166, "b": 10.572, "c": 9.085}, "sites": [["Na", "4a", 0, 0, 0], ["Li", "4a", 0, 0, 0.4505], ["Sn", "8b", 0.25, 0.25, 0.1972], ["Se", "8c", 0, 0.2352, 0.5076], ["Se", "8d", 0.2434, 0, 0.2705]], "relaxed_in": "r²SCAN+rVV10", "starting_structure": "a calculated one from the Alexandria database"}, "values": {"band_gap_eV": 0.0, "band_gap_with_spin_orbit_eV": 0.0}, "ground_state": {"method": "r²SCAN+rVV10", "program": "dft", "energy_above_hull_meV_per_atom": 58, "band_gap_eV": 0.0, "band_gap_with_spin_orbit_eV": 0.0, "magnetic_order": "none"}, "notes_on_the_results": {"notes": ["When HSE06 is made self-consistent with spin–orbit coupling, there is still no gap."]}, "run_times": {"this_property": ["HSE06 single point with band energies (8 atoms, 105 k-points, bands at 7 k-points): 20 s on 16 vCPUs (AMD EPYC).", "r²SCAN+SOC single point with band energies (8 atoms, 128 k-points, with a search for the band edges over many further k-points): 13 s on 16 vCPUs (AMD EPYC).", "HSE06+SOC single point with band energies (8 atoms, 105 k-points, bands at 5 k-points): 1.9 min on 32 vCPUs (AMD EPYC).", "r²SCAN single point, 2 runs (8 atoms): 6 s (4×4×4 k-mesh) and 14 s (432 k-points) on 4 vCPUs (AMD EPYC).", "r²SCAN single point with band energies (8 atoms, 245 k-points, bands at 183 k-points): 9 s on 16 vCPUs (AMD EPYC).", "Together these used 72 vCPU-minutes."]}}